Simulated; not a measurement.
{"formula": "AlGeP", "space_group": "P3m1", "property": "point defect", "of": {"defect": "C on P's site", "site": ["P", "1c", "2/3", "1/3", 0.4067]}, "method": {"name": "HSE06 supercell at one k-point, with the atoms held where r²SCAN left them after a search in PBEsol, and corrected for its size", "program": "VASP 6.6.1, with our DFT code for the band gap and the permittivities, our DFT code for the step to the valence-band top, and pydefect 0.10.1 for the correction", "known_error": "Only two deep acceptors' levels were checked, which were 0.06 and 0.13 eV deeper than measured. Any check of this hybrid's levels against measurement, here or in the notes, used r²SCAN's step from the supercell's highest filled level to the valence-band top. None was repeated with the hybrid's own step, which is used here. That step is calculated in our DFT code, and is taken to be the same in VASP."}, "notes": ["Charges from +1 to −1 were calculated, in a supercell of 54 atoms whose images lie 11.8 Å apart. There, at one mean-value k-point, away from Γ, VASP relaxed eleven defect structures with PBEsol, and then, with r²SCAN, the best at each charge that the defect held. A relaxation stops, often at its first step in the second functional, once it is predicted to gain under 4 meV more in the first or 8 meV in the second, and that gain is counted. One that runs out of steps may have up to 50 meV left. The size correction (after Kumagai and Oba) uses a static permittivity of 11.3 to 11.4 by axis. Of two sites it is on the one that is lowest at a charge of −1, by 0.01 eV in PBEsol. Its other charges were started only there, and on another site its levels may differ.", "Only the nearest neighbours are listed, so longer bonds may be left out."], "caution": "Some of these results are doubtful; see the notes after them.", "structure": {"cell": {"a": 3.92, "c": 9.641}, "sites": [["Al", "1a", 0, 0, 0], ["Al", "1b", "1/3", "2/3", 0.3268], ["Ge", "1a", 0, 0, 0.7411], ["Ge", "1c", "2/3", "1/3", 0.6521], ["P", "1b", "1/3", "2/3", 0.0816], ["P", "1c", "2/3", "1/3", 0.4067]], "relaxed_in": "r²SCAN", "starting_structure": "a calculated one from the Alexandria database"}, "values": {"host_band_gap_eV": 1.29, "stable_charges": [0, -1], "transition_levels": [{"charges": "0/-1", "above_valence_band_eV": null, "below_conduction_band_eV": null}]}, "ground_state": {"method": "r²SCAN", "program": "our DFT code", "energy_above_hull_meV_per_atom": 63, "magnetic_order": "none"}, "notes_on_the_results": {"notes": ["VASP then ran HSE06 on two of the defect's structures and on the perfect cell, with the atoms held. Those are the states that were stable in r²SCAN or might become so, and the hybrid hasn't tested any other charge. The valence-band top is the perfect cell's highest level, moved by HSE06's own step from its k-point to the true top, and the gap of 1.3 eV is HSE06's by our DFT code. The step from the perfect cell's highest filled level to the valence-band top is 0.24 eV, by two HSE06 runs in our DFT code on r²SCAN's structures: the perfect supercell at its one k-point, and the crystal's own cell on a k-mesh. Having only one k-point shifts that level, usually downwards through the exact exchange, and counting the step from it cancels that error.", "A carrier is widely spread in the hybrid. In so small a cell its exchange with itself and the size correction then make its level too deep, so that isn't settled. In our tests such acceptors came out 0.15 to 0.35 eV deeper than measured.", "As the Fermi level rises through the gap, the defect's charge goes from 0 to −1. (0/−1) isn't settled, and came out 0.24 eV above the valence-band top and 1.05 eV below the conduction-band bottom. No positive state was found to be stable in the gap.", "Counting from the valence-band top, the study from r²SCAN's energies, in the same gap, has (0/−1) shallow, about 0.039 eV from the valence-band top by a hydrogen-like model.", "At a charge of −1, it has 3 Al at 2.03 Å and 1 Ge at 2.05 Å, where P had 1 Ge at 2.37 Å and 3 Al at 2.39 Å. At a charge of 0, with one unpaired electron, it has 3 Al at 2.03 Å and 1 Ge at 2.03 Å, where P had 1 Ge at 2.37 Å and 3 Al at 2.39 Å.", "At a charge of 0 a carrier has a wide orbital, which in so small a cell gains up to 0.11 eV too much by exchange with itself, so it may be bound that much less.", "The remaining notes are on the crystal's structure and ground state.", "At its size, the gap in r²SCAN is typically 20 to 40% too narrow, by our tests, and can be under half the real one."]}, "run_times": {"this_property": ["Our DFT code, r²SCAN single point (6 atoms, 72 k-points): 6 s on 4 vCPUs (AMD EPYC).", "Our DFT code, HSE06 single point (6 atoms, 144 k-points): 27 s on 16 vCPUs (AMD EPYC).", "Our DFT code, r²SCAN single point with band energies (6 atoms, 144 k-points, bands at 4 k-points): 5 s on 4 vCPUs (AMD EPYC).", "Our DFT code, r²SCAN DFPT Γ-point phonons, permittivity and Born charges with their ground state (6 atoms, 243 k-points, 1,125-point k-mesh for the density and further k-points of its own for the field's response): 39 s on 16 vCPUs (AMD EPYC).", "pydefect, finite-size charge corrections, 11 runs: 2 to 5 s each on 4 vCPUs, summing to 31 s.", "Our DFT code, HSE06 single point of the perfect supercell for the step to the valence-band top (54 atoms, 1 k-point): 28 s on 16 vCPUs (Intel Xeon).", "Our DFT code, HSE06 single point with band edges for the step to the valence-band top (6 atoms, 192 k-points): 9 s on 16 vCPUs (Intel Xeon).", "Its runs, timed or not, include those on the perfect crystal, and the semilocal search for the defect's structures."]}}